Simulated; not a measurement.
{"formula": "NH4SbF6", "space_group": "C2/c", "property": "electric field gradients and quadrupole couplings", "method": {"name": "r²SCAN+rVV10", "program": "dft", "known_error": "In our tests on 74 crystals, 83 quadrupole couplings of various elements lay typically 10% from the measured ones, and within 25% four times in five, though small ones can be far off."}, "notes": ["The gradients are for atoms at rest. Vzz is the tensor's principal value of largest size. A coupling is the size of eQVzz/h, for the isotope's tabulated quadrupole moment Q (Stone, IAEA, INDC(NDS)-0833, 2021). A site's number counts its element's sites in the structure's order.", "Spin–orbit coupling is left out, which can move the gradients at and beside Sb. In our tests it moved some heavy elements' by next to nothing, and Bi's in Bi₂Se₃ by over half.", "Our tests had no ²H, and no ¹⁴N in a molecule. Where water or a CH₃, NH₃ or NH₄ group turns, a measured coupling is an average, and can be far smaller.", "The remaining notes are on the crystal's structure and ground state.", "In a crystal of molecules, the gap in r²SCAN+rVV10 was typically 35 to 45% narrower than by G₀W₀ in our tests."], "structure": {"cell": {"a": 10.165, "b": 4.896, "c": 9.928, "beta": 99.48}, "sites": [["N", "4e", 0, 0.1132, 0.25], ["H", "8f", 0.0564, -0.0059, 0.1969], ["H", "8f", 0.0604, 0.2372, 0.3166], ["Sb", "4c", 0.25, 0.25, 0], ["F", "8f", 0.0928, 0.4056, 0.8994], ["F", "8f", 0.1474, 0.0577, 0.5358], ["F", "8f", 0.2157, 0.4156, 0.1625]], "relaxed_in": "r²SCAN+rVV10", "starting_structure": "a guess, made by putting other elements into another crystal's structure, and relaxing or resizing it with learned potentials"}, "values": {"sites": {"N": {"Vzz_1e21_V_per_m2": -0.173, "asymmetry": 0.27, "isotope": "14N", "quadrupole_coupling_size_MHz": 0.086, "highest_NQR_line_MHz": 0.07}, "H1": {"Vzz_1e21_V_per_m2": 3.12, "asymmetry": 0.01, "isotope": "2H", "quadrupole_coupling_size_MHz": 0.216, "highest_NQR_line_MHz": 0.162}, "H2": {"Vzz_1e21_V_per_m2": 3.09, "asymmetry": 0.01, "isotope": "2H", "quadrupole_coupling_size_MHz": 0.213, "highest_NQR_line_MHz": 0.16}, "Sb": {"Vzz_1e21_V_per_m2": -2.49, "asymmetry": 0.7, "Vzz_axis": "at 12° to its shortest bond (to F)", "isotope": "121Sb", "quadrupole_coupling_size_MHz": 32.7, "highest_NQR_line_MHz": 9.1}, "F1": {"Vzz_1e21_V_per_m2": 15.1, "asymmetry": 0.12}, "F2": {"Vzz_1e21_V_per_m2": 14.6, "asymmetry": 0.12}, "F3": {"Vzz_1e21_V_per_m2": 15.5, "asymmetry": 0.1}}}, "ground_state": {"method": "r²SCAN+rVV10", "program": "dft", "energy_above_hull_meV_per_atom": 0, "magnetic_order": "none"}, "notes_on_the_results": {"notes": ["By Löwdin's projections, Sb's p orbital along the axis of Vzz holds 0.49 electrons, and the two across it 0.49 each on average. These counts move charge from anions to cations, so they compare only between sites with like neighbours, and to about 0.03 electron. In our tests an imbalance of under 0.2 electron followed the gradient poorly."]}, "run_times": {"this_property": ["r²SCAN+rVV10 single point with electric field gradients (24 atoms, 180 k-points): 11 s on 16 vCPUs (Intel Xeon).", "r²SCAN+rVV10 single point (24 atoms, 180 k-points): 13 s on 16 vCPUs (Intel Xeon).", "Together these used 6.4 vCPU-minutes."]}}